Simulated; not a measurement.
{"formula": "Ra2Cu(OH)6", "space_group": "P2_1/c", "property": "orbital make-up of the electronic states", "method": {"name": "r²SCAN+U (U = 3 eV on Cu), with Löwdin's projections of the states", "program": "our DFT code", "known_error": "In our tests on eleven compounds of Cr to Ni, VASP's U, which acts on other orbitals than our DFT code's, gave the d states 1 to 9 points more of the valence edge, in one made the lowest empty state another band's, and moved the d states' centre up by up to 0.4 eV and the anion's p down by up to 0.6 in the five where those were compared, while another choice of orbitals often changes a share by 10 to 60% of itself."}, "notes": ["Our DFT code projects the states on free atoms' orbitals, made orthogonal by Löwdin's method, and our own script averages over energy, so counts and shares are approximate.", "A shell's centre is the mean energy of the middle 80% of its filled states, over all its element's atoms, and its marks are the means around their 10% and 90% points. Its count includes its share of the bonds, so a formally empty shell has one too.", "What a shell has below the lowest energy that is counted, as in the 2s bands of N, O and F, is left out, so its count can be short.", "Energies are from the valence-band top, and states are counted down to −12 eV. A shell may have gaps between its marks, so its centre is a mean and needn't be a level. Weight in a distant band can pull a mark far out, and the centre too.", "The U lowers the filled states of the shell that it acts on and raises the empty ones, so these figures depend on its size.", "The shares of the highest filled and the lowest empty state are means over any states that are degenerate with them. Those within 0.3 eV can differ, since a flatter band nearby can outweigh that state.", "The rest of the states lies in shells that aren't named, such as most elements' outer s, or in no orbital, as between the atoms. Most metals' empty p shells aren't projected on, so their neighbours' counts and shares take in part of that weight.", "The empty d shell of Ra is projected on for the shares, and not for the counts.", "The d shell of Ra is wide enough to take in part of the neighbours' states, so its weight in the filled states can be too high.", "The values leave out spin–orbit coupling.", "The remaining notes are on the crystal's structure and ground state.", "Nearly all the compounds of Ra from which the hull is built are copies of like elements' compounds, so a missing competing phase is likelier than usual.", "In our tests on ten oxides and oxychlorides of divalent Cu, the gap in r²SCAN with a U missed measured ones by 0.4 eV on average, and was from 1.0 too narrow to 0.4 too wide.", "r²SCAN+U can choose the wrong magnetic order, or give one to a crystal that really has none."], "caution": "The crystal's structure or ground state is in some doubt; see the notes after the results.", "structure": {"cell": {"a": 6.145, "b": 6.655, "c": 10.245, "beta": 123.96}, "sites": [["Ra", "4e", 0.2827, 0.0658, 0.748], ["Cu", "2a", 0, 0, 0], ["O", "4e", 0.1434, 0.0249, 0.2246], ["O", "4e", 0.1896, 0.7454, 0.0364], ["O", "4e", 0.4533, 0.2547, 0.0587], ["H", "4e", 0.2698, 0.5808, 0.7879], ["H", "4e", 0.2765, 0.7426, 0.9805], ["H", "4e", 0.3585, 0.1419, 0.4804]], "relaxed_in": "r²SCAN+U (U = 3 eV on Cu)", "starting_structure": "a guess, made by putting other elements into another crystal's structure, with its cell estimated from like compounds, by learned potentials and a fit to DFT's volumes"}, "values": {"filled_shells": {"Cu 3d": {"electrons_per_atom": 9.2, "centre_eV": -3.3, "lower_mark_eV": -5.3, "upper_mark_eV": -1.4}, "O 2p": {"electrons_per_atom": 5.2, "centre_eV": -2.73, "lower_mark_eV": -6.1, "upper_mark_eV": -1.0}, "H 1s": {"electrons_per_atom": 0.3, "centre_eV": -5.54, "lower_mark_eV": -7.1, "upper_mark_eV": -3.7}}, "shares_within_0.3_eV_of_the_valence_band_top_percent": {"O 2p": 72, "Cu 3d": 21, "Ra 6d": 2, "the rest": 4}, "shares_within_0.3_eV_of_the_conduction_band_bottom_percent": {"Cu 3d": 64, "O 2p": 28, "Ra 6d": 2, "H 1s": 1, "the rest": 5}, "shares_of_the_highest_filled_state_percent": {"O 2p": 74, "Cu 3d": 21, "Ra 6d": 1, "the rest": 4}, "shares_of_the_lowest_empty_state_percent": {"Cu 3d": 63, "O 2p": 27, "Ra 6d": 3, "H 1s": 1, "the rest": 6}, "other_spins_edge_below_the_valence_band_top_eV": 0.8, "other_spins_edge_above_the_conduction_band_bottom_eV": 1.33, "top_and_bottom_have_opposite_spins": true}, "ground_state": {"method": "r²SCAN+U", "program": "our DFT code", "energy_above_hull_meV_per_atom": 0, "magnetic_order": "ferromagnetic", "kind_of_order_is_decided_in_this_method": false}, "notes_on_the_results": {"notes": ["The remaining notes are on the crystal's structure and ground state.", "The magnetic order is undecided, since the lowest states are too close to rank with confidence.", "The gap depends on the order: in r²SCAN+U and on the same k-points, another state, with opposed spins and no net moment, has a gap that is 0.09 eV wider.", "The electrons with a U may settle in several states, and this is the lowest that a search found in this cell."]}, "run_times": {"this_property": ["Our DFT code, r²SCAN+U single point with density of states, 2 runs (30 atoms, 48 k-points, 567-point k-mesh for the density of states, spin-polarised): 84 s to 2.1 min each on 16 vCPUs.", "Of these, the runs added for the analysis of the shells (methods run: r²SCAN+U) used 22 vCPU-minutes.", "Of these, the runs added for the analysis of the band edges (methods run: r²SCAN+U) used 33 vCPU-minutes.", "A calculation may also rest on runs that weren't added for it."]}}